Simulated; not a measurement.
{"formula": "Bi3CoO7", "space_group": "Ama2", "property": "electronic permittivity and Born charges", "method": {"name": "HSE06 perturbation theory, with the ions held, on the structure from r²SCAN+U (U = 2.3 eV on Co)", "program": "dft", "known_error": "In our tests of HSE06 on 19 crystals without moments, the electronic permittivity was typically 2% from the measured one, and at worst 35% too low."}, "notes": ["The indices and the reflectance, at normal incidence, hold well below the gap and above the vibrations, and the polarisability is by Clausius and Mossotti's relation. A single permittivity is a mean over directions, and the single index and the reflectance follow from the mean electronic permittivity. The principal indices are listed lowest first, and the birefringence is their spread.", "Tensors have x along a and y in the plane of a and b, and a Born tensor is that of the atom at its site's listed position, with a row for each direction of the field. An element's sites are numbered in the structure's order.", "The structure's stability wasn't tested in HSE06.", "The values leave out spin–orbit coupling.", "The remaining notes are on the crystal's structure and ground state.", "In a compound of low-spin Fe, Co or Ni without moments, the gap in r²SCAN+U can be too wide as well as too narrow."], "caution": "Some of these results are doubtful; see the notes after them.", "values": {"electronic_permittivity": 7.0, "refractive_index": 2.64, "principal_refractive_indices": [2.554, 2.647, 2.731], "birefringence": 0.177, "reflectance_below_the_gap": 0.204, "electronic_polarisability_Å3_per_formula_unit": 23.1, "electronic_permittivity_tensor": [[7.46, 0, 0], [0, 6.52, 0], [0, 0, 7.01]], "born_charges_e": [{"site": "Bi1", "mean": 4.41, "tensor": [[4.94, 0.69, 0], [-0.2, 4.77, 0], [0, 0, 3.53]]}, {"site": "Bi2", "mean": 4.97, "tensor": [[6.16, 0, 0], [0, 3.85, -0.33], [0, -0.27, 4.9]]}, {"site": "Bi3", "mean": 5.24, "tensor": [[5.35, 0, 0], [0, 5.38, -0.28], [0, 0.03, 4.98]]}, {"site": "Co", "mean": 2.38, "tensor": [[1.77, 0.53, 0], [0.66, 2.22, 0], [0, 0, 3.16]]}, {"site": "O1", "mean": -2.04, "tensor": [[-2.82, 0, 0], [0, -1.2, 0.7], [0, 0.44, -2.11]]}, {"site": "O2", "mean": -2.65, "tensor": [[-3.27, 0, 0], [0, -2.33, 0.13], [0, 0.42, -2.36]]}, {"site": "O3", "mean": -2.81, "tensor": [[-2.27, 0, 0], [0, -3.11, 0.33], [0, 0.16, -3.05]]}, {"site": "O4", "mean": -2.27, "tensor": [[-1.9, 0.3, -0.41], [0.34, -2.57, 0.05], [-0.35, 0.24, -2.34]]}, {"site": "O5", "mean": -2.48, "tensor": [[-3.03, 0.3, 0.3], [0.15, -2.22, -1.06], [0.22, -0.86, -2.19]]}]}, "structure": {"cell": {"a": 7.413, "b": 10.132, "c": 7.723}, "sites": [["Bi", "4a", 0, 0, 0], ["Bi", "4b", 0.25, 0.2004, 0.3363], ["Bi", "4b", 0.25, 0.2466, 0.7947], ["Co", "4a", 0, 0, 0.5805], ["O", "4b", 0.25, 0.067, 0.5838], ["O", "4b", 0.25, 0.1338, 0.0168], ["O", "4b", 0.25, 0.3429, 0.555], ["O", "8c", 0.028, 0.3734, 0.2616], ["O", "8c", 0.0433, 0.3724, 0.8919]], "relaxed_in": "r²SCAN+U (U = 2.3 eV on Co)", "starting_structure": "a calculated one from the Alexandria database"}, "ground_state": {"method": "r²SCAN+U", "program": "dft", "energy_above_hull_meV_per_atom": 86, "magnetic_order": "none"}, "notes_on_the_results": {"notes": ["Those differ slightly, which adds to the error of any difference between the runs, and can by itself fail a check.", "The field's first k-mesh was too coarse, so HSE06's response is from a finer one.", "Where the gap without exact exchange is narrow or closed, as it is here, HSE06's electronic permittivity can be far off. In our test on PbS, as HSE06 relaxed it, it was 24% too low.", "The remaining notes are on the crystal's structure and ground state.", "The crystal's relaxation moved far from the starting structure.", "The crystal's relaxation began in space group C222_1 with 22 atoms in the primitive cell, and didn't keep that symmetry."]}, "run_times": {"this_property": ["HSE06 single point (22 atoms, 32 k-points): 84 s on 16 vCPUs (Intel Xeon).", "HSE06 DFPT permittivity and Born charges with their ground state (22 atoms, 32 k-points): 27 min on 32 vCPUs (Intel Xeon).", "r²SCAN DFPT permittivity and Born charges with their ground state (22 atoms, 32 k-points): 4.4 min on 16 vCPUs (Intel Xeon).", "r²SCAN DFPT permittivity and Born charges with their ground state (22 atoms, 144 k-points, further k-points of its own for the field's response): 4.2 min on 16 vCPUs (Intel Xeon).", "HSE06 DFPT permittivity and Born charges with their ground state (22 atoms, 140 k-points, further k-points of its own for the field's response): 30 min on 32 vCPUs (Intel Xeon).", "Together these used 33 vCPU-hours."]}}